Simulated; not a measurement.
{"material": "amorphous Si₇₆La₂₄ oxynitride with 48% N", "nominal_atomic_percent": {"La": 9.54, "N": 28.92, "O": 31.33, "Si": 30.21}, "how_its_cells_were_made": "The learned potential PET-MAD-S 1.6 cooled 6 melts of about 102 atoms (starting temperature 3800 to 4300 K) at 83 to 94 K/ps, with its pressure corrected to DFT's, to 45% of their starting temperature, and then to 300 K in a few ps. VASP, in r²SCAN+rVV10 without spin, then relaxed each glass's atoms and volume at 0 K. Springs kept the hot anions from pairing. So fast a quench leaves more disorder than a real glass has, and the composition may really crystallise or unmix.", "cell": "Number 5 of 6. One cell's values scatter about the glass's.", "atoms_in_the_cell": {"La": 9, "N": 29, "O": 32, "Si": 31}, "structure": {"method": "A learned potential's quench, last relaxed in r²SCAN+rVV10 by our DFT code.", "cubic_cell_side_angstrom": 11.082, "positions_angstrom": {"La": [[1.71, 2.24, 2.11], [2.97, 2.02, 6.13], [6.29, 3.06, 8.98], [10.29, 10.08, 5.54], [3.17, 0.11, 10.31], [6.32, 9.99, 5.0], [5.77, 7.65, 1.64], [10.63, 9.49, 10.09], [2.91, 7.59, 3.84]], "N": [[4.4, 5.78, 2.77], [7.09, 2.31, 3.15], [4.39, 6.02, 8.24], [6.87, 5.11, 4.15], [4.96, 10.32, 9.14], [6.2, 4.45, 6.85], [8.38, 0.38, 1.74], [8.1, 2.92, 5.61], [2.37, 4.5, 6.61], [8.89, 6.9, 8.01], [10.95, 1.08, 1.02], [2.57, 4.28, 1.22], [5.2, 3.32, 1.84], [6.67, 5.64, 9.14], [8.23, 4.11, 1.54], [6.86, 2.09, 0.07], [8.92, 0.47, 10.1], [0.6, 6.36, 5.28], [7.62, 9.35, 8.76], [0.06, 8.38, 7.31], [9.73, 5.07, 3.61], [0.51, 0.93, 9.46], [5.55, 7.87, 10.34], [5.01, 3.42, 4.69], [6.9, 9.23, 2.97], [10.63, 3.83, 5.89], [6.82, 10.15, 0.23], [9.86, 2.03, 3.58], [6.94, 0.9, 8.03]], "O": [[10.97, 4.67, 0.95], [2.61, 7.32, 6.64], [0.2, 5.62, 7.82], [2.0, 9.22, 10.45], [3.98, 9.66, 3.81], [9.16, 8.99, 1.25], [8.62, 4.23, 8.03], [9.77, 2.97, 10.54], [1.72, 6.62, 0.2], [10.24, 7.83, 3.49], [9.06, 5.42, 10.36], [4.97, 0.9, 3.53], [0.83, 0.76, 6.67], [10.79, 7.39, 9.78], [1.04, 6.23, 2.66], [4.82, 5.39, 0.04], [8.31, 8.96, 6.16], [6.47, 7.4, 7.02], [7.77, 6.63, 2.12], [9.85, 2.15, 7.73], [3.22, 0.26, 1.64], [0.62, 8.72, 1.39], [4.32, 1.72, 8.46], [9.72, 10.82, 7.81], [1.0, 3.59, 3.75], [10.45, 10.41, 3.04], [1.29, 8.92, 5.0], [4.37, 6.04, 5.41], [3.24, 8.22, 1.59], [2.49, 0.93, 4.03], [8.21, 0.31, 4.83], [4.73, 0.24, 6.43]], "Si": [[10.35, 1.45, 10.55], [10.6, 7.06, 8.22], [3.6, 0.03, 3.22], [5.21, 6.34, 9.8], [6.95, 2.97, 1.51], [9.29, 3.34, 6.82], [5.42, 2.45, 3.34], [10.87, 6.32, 3.78], [7.64, 0.63, 0.18], [1.32, 5.41, 1.21], [8.21, 11.01, 8.57], [10.93, 0.97, 7.92], [6.72, 3.9, 5.39], [1.11, 7.81, 6.17], [9.49, 4.29, 0.35], [5.09, 5.15, 4.16], [7.75, 9.86, 1.72], [4.19, 4.68, 1.44], [3.37, 5.86, 6.84], [5.28, 0.41, 7.95], [8.27, 1.81, 4.27], [0.74, 4.98, 6.4], [2.0, 8.17, 0.6], [10.53, 3.58, 4.16], [8.12, 5.3, 2.89], [8.35, 5.59, 8.94], [6.18, 9.35, 9.86], [7.87, 8.17, 7.49], [9.92, 0.78, 2.3], [10.39, 8.93, 2.3], [5.98, 5.91, 7.54]]}}, "density": {"method": "The volume that VASP's r²SCAN+rVV10 gave after the learned potential's quench.", "known_error": "It was 4% from the measured density (root mean square) in 45 oxide glasses and dense films.", "g_per_cm3": 3.71}, "thermal_conductivity": {"method": "Calculated by the harmonic theory of Allen and Feldman, in r²SCAN+rVV10 without spin, by our plane-wave PAW DFT code. That relaxed the cell's atoms again at its volume, to 0.003 eV/Å, and found its force constants by perturbation theory, at 500 eV and Γ. They were interpolated to 4×4×4 wavevectors, with the long-ranged forces of the Born charges. A mode's diffusivity sums its couplings to the others by the heat flux, and we gave that sum's delta function a Gaussian's standard deviation of 1.5 meV, which is four spacings of the lower half of the modes. The modes have Bose–Einstein statistics, and the structure is frozen at every temperature. Anharmonicity, the long free paths of sound waves, any electrons' heat and a film's interfaces are left out.", "known_error": "It usually reads low, and it failed its check on films. For about 55 bulk oxide glasses at room temperature, it gave a median 0.8 of the measured value, and 0.65 to 1.1 for eight in ten. About a quarter of those were measured as diffusivities, which we multiplied by our own heat capacities. For 19 oxide and nitride films the median was 0.8 too, but that range was 0.5 to 1.6, and it predicted the changes between one laboratory's films no better than assuming none. In–Zn and In–Ga–Zn oxides read 0.45 to 0.75, and no oxide of Hf or Zr could be checked. Other temperatures are nearly unchecked, and the cold values can be much lower still, as Si₃N₄'s was at 100 K.", "at_300_k_w_per_m_k": 0.751, "along_x_y_and_z_at_300_k_w_per_m_k": [0.768, 0.718, 0.766], "by_temperature_w_per_m_k": {"100 K": 0.324, "150 K": 0.478, "200 K": 0.596, "250 K": 0.684, "300 K": 0.751, "400 K": 0.843, "500 K": 0.9, "600 K": 0.937}}, "dielectric_response": {"method": "Perturbation theory in r²SCAN+rVV10 by our DFT code, on a shifted 2×2×2 mesh, with the ions' part from the harmonic modes at Γ. One soft mode can dominate that part in a cell.", "known_error": "These weren't themselves checked against measurements. In 356 oxide cells both constants were a median 2% above those of a method in VASP, whose static constant erred by about 25% against measured oxides. That one was 1.6 to 1.8 times too high for five of nine films with much La or Zr, and only 0.4 to 0.6 of the four highest measured constants, those of Nb₂O₅, SrTa₂O₆, LaLuO₃ and a bismuth borate.", "electronic_dielectric_constant": 3.49, "static_dielectric_constant": 9.77, "mean_born_charges_e": {"La": 3.99, "N": -2.4, "O": -2.05, "Si": 3.21}}, "run_times": ["r²SCAN+rVV10 relaxation, perturbation theory with a field and Allen–Feldman sums in our DFT code (101 atoms): 529 s on 16 vCPUs (AMD EPYC)."]}